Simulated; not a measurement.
{"formula": "ZrCoZn4", "space_group": "Pmma", "property": "magnetic ground state among collinear orders", "method": {"name": "r²SCAN", "program": "dft", "known_error": "On metals of V to Ni other than oxides and halides in our tests, it told rightly whether a magnet has a net moment or is an antiferromagnet in 82 of 96, made strong magnets' net moments 14% too large on average, and gave moments to 13 of 22 that have no magnetic order. Its competing phases and elements may have used any of our builds. Put on one zero, their energies agreed within 0.13 meV per atom in nine of ten, but about one magnetic run in fifty ended in another state."}, "notes": ["The moments are spins alone, and a site's is that within a sphere whose radius is about 0.4 of its atom's shortest bond.", "r²SCAN puts the magnetic metals Cr, Fe and Co too low in energy beside many of their compounds, so one that has been made can seem unstable, most of all where that element is among its competing phases.", "Plain r²SCAN's moments in the antiferromagnetic metals that we tested were about right where the measured ones are large, but 1 to 2 μB too high where those are about 2 μB or less. Plain r²SCAN also gives moments, small or large, to many metals that have no magnetic order."], "caution": "Some of these results are doubtful; see the notes after them.", "structure": {"cell": {"a": 6.791, "b": 4.043, "c": 6.499}, "sites": [["Zr", "2e", 0.25, 0, 0.385], ["Co", "2e", 0.25, 0, 0.7569], ["Zn", "2a", 0, 0, 0], ["Zn", "2f", 0.25, 0.5, 0.0448], ["Zn", "4j", 0.0562, 0.5, 0.6865]], "relaxed_in": "r²SCAN", "starting_structure": "a calculated one from the Alexandria database"}, "values": {"magnetic_order": "antiferromagnetic", "kind_of_order_is_decided_in_this_method": true, "net_moment_μB_per_formula_unit": 0.0, "site_moments_μB": {"Zr": [0.07, -0.07], "Co": [0.8, -0.8]}, "list_of_orders": [{"order": "the ground state's order (spins opposed in all of the Co–Co pairs at 4.05 Å, half at 4.63 Å and none at 6.48 Å)", "energy_meV_per_magnetic_atom": -7.3}, {"order": "spins opposed in all of the Co–Co pairs at 4.05 Å, half at 4.63 Å and all at 6.48 Å", "energy_meV_per_magnetic_atom": -1.7}, {"order": "parallel spins (0.3 μB on Co)", "energy_meV_per_magnetic_atom": 0}, {"order": "spins opposed in none of the Co–Co pairs at 4.05 Å, half at 4.63 Å and all at 6.48 Å (0.2 μB on Co)", "energy_meV_per_magnetic_atom": 0.5}]}, "ground_state": {"method": "r²SCAN", "program": "dft", "energy_above_hull_meV_per_atom": 58}, "notes_on_the_results": {"notes": ["By their coarse meshes of k-points, the list's energies can be several meV off.", "Spins are opposed in all of the Co–Co pairs at 4.04 Å and in half at 4.64 Å. The spins form (110) layers 1.7 Å apart, two up and two down.", "This is the lowest state found from 13 collinear starts. The list's distances and energies, per Co, are from rougher runs with fewer k-points, on the structure relaxed from parallel spins. With the two compared states relaxed and with the full k-points, this state lies 7.6 meV per Co below parallel spins. The list leaves out further states, from +1.1 up."]}}